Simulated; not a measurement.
{"formula": "Rb3Bi2Cl6F3", "space_group": "P-3m1", "property": "band gap", "method": {"name": "HSE06, without phonons or spin–orbit coupling, but for the values that name the coupling", "program": "dft", "known_error": "In our tests on 56 compounds of Tl, Pb or Bi, HSE06 without spin–orbit coupling missed the measured gap by 0.5 eV on average, and was usually too wide."}, "notes": ["The change that spin–orbit coupling makes to the gap is from HSE06 made self-consistent with it.", "In our tests on 16 gaps under 4 eV, HSE06 with the coupling was 0.2 eV narrower than measured on average, and it can be 1 eV narrower in an ionic crystal."], "values": {"band_gap_eV": 4.15, "gap_type": "direct", "valence_top_at": "Γ", "conduction_bottom_at": "Γ", "least_direct_gap_eV": 4.15, "band_gap_with_spin_orbit_eV": 3.28, "gap_type_with_spin_orbit": "indirect", "least_direct_gap_with_spin_orbit_eV": 3.34}, "structure": {"cell": {"a": 7.141, "c": 8.57}, "sites": [["Rb", "1a", 0, 0, 0], ["Rb", "2d", "1/3", "2/3", 0.3636], ["Bi", "2d", "1/3", "2/3", 0.8637], ["Cl", "6i", 0.1648, 0.8352, 0.6822], ["F", "3e", 0.5, 0, 0]], "relaxed_in": "r²SCAN+rVV10", "starting_structure": "a calculated one, made by putting other elements into a structure from the Materials Project or the Crystallography Open Database and relaxing it with the learned potential PET-OMat"}, "ground_state": {"method": "r²SCAN+rVV10", "program": "dft", "energy_above_hull_meV_per_atom": 70, "band_gap_eV": 3.5, "band_gap_with_spin_orbit_eV": 2.7, "magnetic_order": "none"}, "run_times": {"this_property": ["HSE06 single point with band energies, 2 runs (14 atoms, 18 k-points): 10 s (bands at 2 k-points) and 33 s (bands at 1 k-point) on 16 vCPUs.", "HSE06+SOC single point with band energies (14 atoms, 18 k-points, bands at 1 k-point): 50 s on 32 vCPUs (Intel Xeon).", "Together these used 38 vCPU-minutes."]}}